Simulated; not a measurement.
{"formula": "In2MoO4(TeO3)2", "space_group": "P2_1/c", "property": "point defect", "of": {"defect": "Mg on In's site", "site": ["In", "4e", 0.1811, 0.7408, 0.1252]}, "method": {"name": "HSE06 supercell at one k-point, with the atoms held where r²SCAN+rVV10 left them after a search in PBEsol, and corrected for its size", "program": "VASP 6.6.1, with our DFT code for the band gap and the permittivities, and pydefect 0.10.1 for the correction", "known_error": "Only two deep acceptors' levels were checked, which were 0.06 and 0.13 eV deeper than measured; it binds localised holes less deeply than our study in r²SCAN, by up to 2 eV in the widest gaps."}, "notes": ["VASP then ran HSE06 on four of the defect's structures and on the perfect cell, with the atoms held. Those are the states that were stable in r²SCAN or might become so, and the hybrid hasn't tested any other charge. The valence-band top is the perfect cell's highest level, moved by r²SCAN's step from its k-point to the true top, and the gap of 3.9 eV is HSE06's by our DFT code. These values leave out spin–orbit coupling, which hardly changes the ground state's gap.", "This Mg has no valence electron left to give once the defect's charge is −1, so at +1 the further holes are on the host's atoms, some of which may have formed a new bond. Only the nearest neighbours are listed, so longer bonds may be left out.", "In such a compound of Mo, HSE06's gap may be too wide as well as too narrow, and the levels' depths err with it.", "The remaining notes are on the crystal's structure and ground state.", "In a wide-gap oxide of Ti, V, Nb, Ta, Mo or W, the gap in r²SCAN+rVV10 is typically 0 to 15% below the measured edge of absorption, by our tests."], "caution": "Some of these results are doubtful; see the notes after them.", "structure": {"cell": {"a": 11.97, "b": 5.342, "c": 16.881, "beta": 131.83}, "sites": [["In", "4e", 0.0312, 0.2079, 0.1863], ["In", "4e", 0.1811, 0.7408, 0.1252], ["Mo", "4e", 0.3304, 0.7303, 0.3924], ["Te", "4e", 0.1879, 0.1945, 0.4657], ["Te", "4e", 0.3923, 0.2346, 0.7649], ["O", "4e", 0.0163, 0.1044, 0.9153], ["O", "4e", 0.0824, 0.0486, 0.3256], ["O", "4e", 0.1023, 0.5926, 0.9791], ["O", "4e", 0.189, 0.5306, 0.3732], ["O", "4e", 0.2067, 0.0759, 0.7186], ["O", "4e", 0.2549, 0.5686, 0.779], ["O", "4e", 0.2757, 0.0848, 0.134], ["O", "4e", 0.393, 0.5825, 0.9989], ["O", "4e", 0.3973, 0.5571, 0.2021], ["O", "4e", 0.48, 0.5783, 0.418]], "relaxed_in": "r²SCAN+rVV10", "starting_structure": "a measured one from the Crystallography Open Database"}, "values": {"host_band_gap_eV": 3.92, "stable_charges": null, "transition_levels": [{"charges": "+1/-1", "above_valence_band_eV": null, "below_conduction_band_eV": null}]}, "ground_state": {"method": "r²SCAN+rVV10", "program": "our DFT code", "energy_above_hull_meV_per_atom": 0, "magnetic_order": "none"}, "notes_on_the_results": {"notes": ["Charges from +1 to −1 were calculated, in a supercell of 120 atoms whose images lie 10.7 Å apart. There, at one mean-value k-point, away from Γ, VASP relaxed eight defect structures with PBEsol, and then, with r²SCAN+rVV10, the best at each charge that the defect held. A relaxation stops, often at its first step in the second functional, once it is predicted to gain under 4 meV more in the first or 8 meV in the second, and that gain is counted. One that runs out of steps may have up to 50 meV left. The size correction (after Kumagai and Oba) uses a static permittivity of 11.9 to 19.5 by axis. Of two sites it is on the one that is lowest at a charge of −1, by 0.12 eV in PBEsol. Its other charges were started only there, and on another site its levels may differ.", "The study in r²SCAN has these doubts. At a charge of +1, but for the move of the valence-band top to HSE06's, holes are bound hardly more deeply than in the perfect crystal, if at all, and may lie on the host. So that charge isn't counted. The charge 0 misses being stable by 0.43 eV. But its hole is taken to move with the valence-band top from r²SCAN to HSE06, which adds 0.54 eV, while those at +1 aren't, in much the same structure. So it may be stable, and its energy and levels aren't settled. Whether a charge more positive than 0 is stable isn't known, since that turns on an energy that this method can't give. The hybrid ran only on its structures, so a level beside a charge of +1 isn't settled here either.", "As the Fermi level rises through the gap, the defect's charge seems to go from +1 to −1. (+1/−1) isn't settled, and came out 1.20 eV above the valence-band top and 2.71 eV below the conduction-band bottom. It takes more than one electron at once (negative U), and there the charge 0 lies 0.55 eV higher.", "Counting from the valence-band top, the study from r²SCAN+rVV10's energies, in the same gap, has (+1/−1) at 1.23 eV. Not all of that study's levels are settled.", "At a charge of −1, it has 6 O at 2.04 to 2.33 Å, where In had 6 O at 2.11 to 2.34 Å. At a charge of +1, it has 6 O at 2.01 to 2.54 Å, where In had 6 O at 2.11 to 2.34 Å, and one O atom has moved 0.9 Å towards the defect's site.", "At a charge of +1, HSE06 leaves a force of 0.9 eV/Å, net of any in the perfect cell, on an atom, so that state might gain up to some tenths of an eV by relaxing."]}, "run_times": {"this_property": ["Our DFT code, r²SCAN single point, 2 runs (60 atoms): 42 s (60 k-points) and 2.1 min (12 k-points) on 16 vCPUs (Intel Xeon).", "Our DFT code, r²SCAN single point with band energies, 4 runs (60 atoms): from 67 s (12 k-points, bands at 37 k-points) to 91 s (12 k-points, bands at 20 k-points) on 16 vCPUs (Intel Xeon), summing to 5.1 min.", "Our DFT code, HSE06 single point with band energies (60 atoms, 8 k-points, bands at 1 k-point): 3.9 min on 32 vCPUs (Intel Xeon).", "Our DFT code, r²SCAN DFPT Γ-point phonons, permittivity and Born charges with their ground state (60 atoms, 12 k-points, 144-point k-mesh for the field's response in a reduced basis): 2.1 h on 32 vCPUs (Intel Xeon).", "pydefect, finite-size charge corrections, 18 runs: 2 to 5 s each on 4 vCPUs (Intel Xeon), summing to 55 s.", "Its runs, timed or not, include those on the perfect crystal, and the semilocal search for the defect's structures."]}}